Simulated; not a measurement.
{"formula": "Ba2BiTaO6", "space_group": "Fm-3m", "property": "orbital make-up of the electronic states", "method": {"name": "r²SCAN, with Löwdin's projections of the states", "program": "our DFT code", "known_error": "In our tests on 61 crystals, our DFT code and VASP agreed within 0.05 eV on a centre and 1 point on a share nine times in ten, but another choice of orbitals often changes a share by 10 to 60% of itself, and typically moves a centre by 0.1 eV, or by 0.3 for an early metal's d and 0.7 for a metal's p."}, "notes": ["Our DFT code projects the states on free atoms' orbitals, made orthogonal by Löwdin's method, and our own script averages over energy, so counts and shares are approximate.", "A shell's centre is the mean energy of the middle 80% of its filled states, over all its element's atoms, and its marks are the means around their 10% and 90% points. Its count includes its share of the bonds, so a formally empty shell has one too.", "What a shell has below the lowest energy that is counted, as in the 2s bands of N, O and F, is left out, so its count can be short.", "Energies are from the valence-band top, and states are counted down to −12 eV, or −17 for Ba 5p and Bi 6s. A shell may have gaps between its marks, so its centre is a mean and needn't be a level. Weight in a distant band can pull a mark far out, and the centre too.", "The shares of the highest filled and the lowest empty state are means over any states that are degenerate with them. Those within 0.3 eV can differ, since a flatter band nearby can outweigh that state.", "The rest of the states lies in shells that aren't named, such as most elements' outer s, or in no orbital, as between the atoms. Most metals' empty p shells aren't projected on, so their neighbours' counts and shares take in part of that weight.", "The empty d shell of Ba is projected on for the shares, and not for the counts.", "The d shell of Ba is wide enough to take in part of the neighbours' states, so its weight in the filled states can be too high.", "These states are calculated without spin–orbit coupling, which would split Ba 5p, Bi 6p and Ta 5d.", "The remaining notes are on the crystal's structure and ground state.", "A real form can lie above another if it is made at high pressure or temperature. DFT can also misrank two forms, as r²SCAN puts rutile above anatase, and hcp Co above bcc.", "With spin–orbit coupling a gap in r²SCAN is usually too narrow, so it needn't be nearer the real one than the gap without."], "caution": "The crystal's structure or ground state is in some doubt; see the notes after the results.", "structure": {"cell": {"a": 8.605}, "sites": [["Ba", "8c", 0.25, 0.25, 0.25], ["Bi", "4a", 0, 0, 0], ["Ta", "4b", 0.5, 0.5, 0.5], ["O", "24e", 0.2692, 0, 0]], "relaxed_in": "r²SCAN", "starting_structure": "a calculated one from the Materials Project"}, "values": {"filled_shells": {"Ba 5p": {"electrons_per_atom": 5.9, "centre_eV": -12.57, "lower_mark_eV": -12.7, "upper_mark_eV": -12.3}, "Bi 6s": {"electrons_per_atom": 1.7, "centre_eV": -8.31, "lower_mark_eV": -10.5, "upper_mark_eV": -0.7}, "Bi 6p": {"electrons_per_atom": 1.3, "centre_eV": -5.1, "lower_mark_eV": -5.9, "upper_mark_eV": -2.9}, "Ta 5d": {"electrons_per_atom": 2.4, "centre_eV": -4.68, "lower_mark_eV": -5.8, "upper_mark_eV": -3.5}, "O 2p": {"electrons_per_atom": 5.1, "centre_eV": -3.2, "lower_mark_eV": -5.3, "upper_mark_eV": -1.8}}, "shares_within_0.3_eV_of_the_valence_band_top_percent": {"O 2p": 72, "Bi 6s": 22, "Ta 5d": 1, "Bi 6p": 1, "the rest": 4}, "shares_within_0.3_eV_of_the_conduction_band_bottom_percent": {"Ta 5d": 47, "Ba 5d": 16, "Bi 6p": 15, "O 2p": 12, "the rest": 11}, "shares_of_the_highest_filled_state_percent": {"O 2p": 74, "Bi 6s": 23, "the rest": 3}, "shares_of_the_lowest_empty_state_percent": {"Ta 5d": 45, "Bi 6p": 28, "O 2p": 8, "the rest": 18}}, "ground_state": {"method": "r²SCAN", "program": "our DFT code", "energy_above_hull_meV_per_atom": 25, "magnetic_order": "none"}, "notes_on_the_results": {"notes": ["The highest energy at which Ba 5p holds most of the states is −12.38 eV, and the next band begins 1.70 eV above that.", "The remaining notes are on the crystal's structure and ground state.", "Another structure of this formula, one from the Materials Project in space group C2/m, lies 15 meV per atom below the crystal.", "Without spin–orbit coupling, a wide gap in r²SCAN of an oxide of Bi is typically within about 10% of the measured edge of absorption."]}, "run_times": {"this_property": ["Our DFT code, r²SCAN single point with density of states, 2 runs (10 atoms, 5×5×5 k-mesh, 11×11×11 k-mesh for the density of states): 6 s each on 16 vCPUs (AMD EPYC).", "Of these, the runs added for the analysis of the shells (methods run: r²SCAN) used 96 vCPU-seconds.", "Of these, the runs added for the analysis of the band edges (methods run: r²SCAN) used 96 vCPU-seconds.", "A calculation may also rest on runs that weren't added for it."]}}